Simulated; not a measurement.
{"formula": "Al2Te4O11", "space_group": "P2_1/c", "property": "electric field gradients and quadrupole couplings", "method": {"name": "r²SCAN", "program": "dft", "known_error": "In our tests on 74 crystals, 83 quadrupole couplings of various elements lay typically 10% from the measured ones, and within 25% four times in five, though small ones can be far off."}, "notes": ["The gradients are for atoms at rest. Vzz is the tensor's principal value of largest size. A coupling is the size of eQVzz/h, for the isotope's tabulated quadrupole moment Q (Stone, IAEA, INDC(NDS)-0833, 2021). A site's number counts its element's sites in the structure's order.", "Spin–orbit coupling is left out, which can move the gradients at and beside Te. In our tests it moved some heavy elements' by next to nothing, and Bi's in Bi₂Se₃ by over half.", "The remaining notes are on the crystal's structure and ground state.", "The gap in r²SCAN is typically 20 to 30% too narrow, by our tests."], "caution": "The crystal's structure or ground state is in some doubt; see the notes after the results.", "structure": {"cell": {"a": 6.89, "b": 7.521, "c": 9.578, "beta": 100.2}, "sites": [["Al", "4e", 0.182, 0.0026, 0.6136], ["Te", "4e", 0.176, 0.6436, 0.4143], ["Te", "4e", 0.3525, 0.1386, 0.3212], ["O", "2a", 0, 0, 0], ["O", "4e", 0.0347, 0.6298, 0.2309], ["O", "4e", 0.0585, 0.6353, 0.9508], ["O", "4e", 0.2894, 0.1222, 0.7816], ["O", "4e", 0.3302, 0.1462, 0.5126], ["O", "4e", 0.3724, 0.6799, 0.1499]], "relaxed_in": "r²SCAN", "starting_structure": "a calculated one from the Materials Project"}, "values": {"sites": {"Al": {"Vzz_1e21_V_per_m2": -0.64, "asymmetry": 0.19, "Vzz_axis": "towards a neighbouring O", "isotope": "27Al", "quadrupole_coupling_size_MHz": 2.25, "highest_NQR_line_MHz": 0.671}, "Te1": {"Vzz_1e21_V_per_m2": -51.0, "asymmetry": 0.32}, "Te2": {"Vzz_1e21_V_per_m2": -44.8, "asymmetry": 0.11}, "O1": {"Vzz_1e21_V_per_m2": 16.9, "asymmetry": 0.03, "isotope": "17O", "quadrupole_coupling_size_MHz": 10.5, "highest_NQR_line_MHz": 3.14}, "O2": {"Vzz_1e21_V_per_m2": 10.9, "asymmetry": 0.42, "isotope": "17O", "quadrupole_coupling_size_MHz": 6.76, "highest_NQR_line_MHz": 1.96}, "O3": {"Vzz_1e21_V_per_m2": 9.93, "asymmetry": 0.38, "isotope": "17O", "quadrupole_coupling_size_MHz": 6.15, "highest_NQR_line_MHz": 1.8}, "O4": {"Vzz_1e21_V_per_m2": 11.6, "asymmetry": 0.51, "isotope": "17O", "quadrupole_coupling_size_MHz": 7.16, "highest_NQR_line_MHz": 2.05}, "O5": {"Vzz_1e21_V_per_m2": 11.6, "asymmetry": 0.26, "isotope": "17O", "quadrupole_coupling_size_MHz": 7.21, "highest_NQR_line_MHz": 2.14}, "O6": {"Vzz_1e21_V_per_m2": 9.39, "asymmetry": 0.13, "isotope": "17O", "quadrupole_coupling_size_MHz": 5.81, "highest_NQR_line_MHz": 1.74}}}, "ground_state": {"method": "r²SCAN", "program": "dft", "energy_above_hull_meV_per_atom": 0, "magnetic_order": "none"}, "notes_on_the_results": {"notes": ["By Löwdin's projections, Al's p orbital along the axis of Vzz holds 0.45 electrons, and the two across it 0.44 each on average. These counts move charge from anions to cations, so they compare only between sites with like neighbours, and to about 0.03 electron. In our tests an imbalance of under 0.2 electron followed the gradient poorly.", "The remaining notes are on the crystal's structure and ground state.", "Learned potentials relaxed some other structures of this formula and put them higher, and DFT didn't calculate them, so one may still be lower."]}, "run_times": {"this_property": ["r²SCAN single point with electric field gradients (34 atoms, 90 k-points): 19 s on 16 vCPUs (AMD EPYC).", "r²SCAN single point (34 atoms, 90 k-points): 26 s on 16 vCPUs (AMD EPYC).", "Together these used 12 vCPU-minutes."]}}